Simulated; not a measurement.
{"material": "amorphous SiO₂/largely crystalline HfO₂ with an oxide layer of 75% Be and 25% Th", "family": "dipole layers between amorphous silica and largely crystalline hafnia", "design": {"dopant": "Be", "codopant": "Th", "share": 25}, "added_cations_1e14_per_cm2": {"Be": 5.44, "Th": 1.81}, "method": "Learned potentials made this structure. NEP89 quenched the two films, and PET-MAD relaxed them, and then, with every mass set to 25 u, melted the middle of the stack at 5000 K, held it at 3200 K for 4.5 ps, cooled it to 1400 K in 9 ps and then to 100 K, and relaxed it. r²SCAN at 500 eV (PAW, Γ point, dipole correction) then relaxed it for up to 12 steps, towards 0.12 eV/Å. Atoms tagged 0 stayed where the potentials put them, and those tagged 2 moved as one body. The undoped stacks' and crystalline oxides' values were calculated beforehand in the DFT code, with the same PAW files. A threshold shift is the vacuum step of a blank, which is the same stack with a layer of HfO₂, less this stack's.", "check_against_measurements": "This method missed its check: for six elements, differences between mean shifts were 0.32 V off, where 0.25 was allowed and predicting no change gives 0.44. That supports a large change's direction, and not its size. The other quantities are unchecked. No measured shift was compared for Be. No measured shift was compared for Th.", "limits": "There is no silicon channel, gate metal or fixed charge, and the layer was put at the interface by hand. The potentials have no explicit long-range electrostatics. PET-MAD's energies favour large dipoles more than r²SCAN's do, so it probably exaggerates differences between layers. The slab's free faces can set its gap. The melt's height is fixed by an assumed volume for each oxide, which the added thickness mostly repeats.", "note": "This is one small glass. Its step scatters from glass to glass by 0.6 to 1.2 V, depending on the layer, so only the mean of many is a prediction. A state's shares are as the DFT code divides it among the atoms, and another division would give other shares.", "zero_of_the_shifts": "The blank only adds HfO₂ to HfO₂, which should shift nothing, yet its vacuum step lies 0.26 ± 0.05 V from that of the stack with no layer, for an unknown cause. So the zero of these shifts is unsure by about that much, and those from the blank were mostly more negative than the measured ones. This layer's mean shift is negative from the blank and positive from the stack with no layer, so the calculation doesn't show which way it moves a threshold.", "threshold_shift_of_all_cells_V": {"mean": -0.109, "standard_error": 0.065, "cells": 127, "mean_from_the_stack_with_no_layer": 0.157}, "r2SCAN": {"vacuum_step_hafnia_less_silica_eV": -2.328, "slab_gap_eV": 3.936, "highest_filled_state_shares": {"O": 0.94, "Si": 0.02, "Hf": 0.02, "Th": 0.0, "Be": 0.02}, "lowest_empty_state_shares": {"O": 0.39, "Si": 0.0, "Hf": 0.61, "Th": 0.0, "Be": 0.0}, "threshold_shift_V": 0.866, "largest_force_left_eV_per_angstrom": 0.118, "dopants": {"Be": {"effective_coordination_number": 3.58, "oxygen_bond_angstrom": 1.603, "share_of_its_oxygens_on_Si": 0.33, "share_of_its_oxygens_on_Hf": 0.61}, "Th": {"effective_coordination_number": 5.89, "oxygen_bond_angstrom": 2.348, "share_of_its_oxygens_on_Si": 0.46, "share_of_its_oxygens_on_Hf": 0.62}}, "Si_O_Si_bridges": 42, "oxygens_on_one_Si": 12, "O_O_bonds": 0}, "structure_from_the_learned_potentials": {"cell_angstrom": [10.5, 10.5, 28.0], "elements": "O Si O O O O O O O O O O O Si Si Si O O Si Si O O O O Si Si O Si Si O Si O Si O O O O Si O Si Si O O O Si O O O O O Si O O O O O O O Si O Si O Si O O Si Si Si Si O O O Hf O O Hf Hf O O O O O O O O O O O O Hf O O O Hf O Hf O O O O O O Hf O Hf O O Hf Hf Hf O O Hf O O O Hf Hf O O O O Hf O Hf Hf O Hf O Hf O Hf O O Hf Hf O O O Hf O O O Hf Th Be O O Th Be O O O Be O Be Be O O Be O O", "tags": "011001110001000011001101111100011001001110000010100101100001111000110011111211222221112122211112112122211122112122221122112121221122211222111212111111111111111111", "positions_angstrom": [[9.02, 7.674, 6.162], [3.043, 1.587, 13.79], [1.058, 6.884, 10.821], [6.569, 7.898, 8.772], [5.704, 0.952, 7.814], [2.322, 8.716, 12.477], [4.767, 5.212, 13.088], [2.711, 1.89, 9.508], [7.184, 9.766, 6.224], [5.627, 4.313, 5.596], [6.888, 3.154, 7.481], [9.948, 2.556, 15.231], [9.786, 10.264, 6.122], [10.114, 6.482, 6.5], [3.222, 9.884, 6.442], [6.782, 3.162, 5.853], [8.062, 7.348, 13.061], [0.934, 2.812, 11.097], [4.653, 4.762, 6.862], [9.652, 3.538, 6.137], [5.744, 5.725, 10.487], [10.426, 7.492, 12.953], [3.261, 10.345, 7.994], [6.068, 2.568, 9.842], [4.478, 5.251, 11.441], [2.142, 6.192, 9.833], [1.909, 9.984, 10.33], [7.29, 8.611, 13.686], [9.175, 4.836, 8.759], [6.327, 1.685, 5.362], [5.993, 0.391, 6.29], [8.72, 7.954, 10.578], [2.889, 9.967, 11.627], [0.166, 2.249, 5.995], [3.303, 5.57, 6.437], [8.635, 2.232, 10.905], [5.41, 5.811, 7.828], [2.508, 6.942, 6.854], [4.404, 9.826, 11.044], [7.012, 2.315, 11.143], [7.83, 8.716, 9.503], [2.224, 7.022, 8.447], [3.272, 8.268, 6.362], [9.987, 6.098, 8.092], [8.67, 9.215, 6.653], [1.891, 0.118, 5.821], [6.08, 9.055, 12.744], [4.352, 3.371, 7.698], [6.327, 1.066, 11.978], [10.084, 5.055, 5.69], [0.534, 0.724, 6.524], [9.711, 4.502, 10.23], [1.067, 7.062, 6.143], [2.879, 0.949, 12.304], [6.785, 3.493, 12.215], [8.748, 9.251, 8.274], [8.274, 3.358, 5.281], [9.363, 3.619, 7.72], [5.638, 2.512, 8.287], [3.643, 3.796, 11.182], [5.937, 10.066, 11.475], [3.431, 6.349, 10.818], [9.873, 3.296, 11.289], [4.597, 10.316, 5.722], [0.81, 0.624, 8.154], [6.348, 6.304, 9.028], [2.325, 3.247, 10.324], [1.447, 7.327, 12.357], [2.168, 0.381, 9.044], [7.698, 5.417, 9.023], [3.152, 0.34, 14.749], [1.949, 4.606, 9.463], [8.98, 0.657, 15.228], [1.582, 7.157, 17.446], [7.205, 8.965, 19.084], [1.869, 0.88, 22.286], [1.66, 9.971, 18.63], [0.114, 8.747, 18.982], [3.618, 7.279, 22.718], [3.618, 10.086, 22.659], [7.116, 10.088, 22.666], [7.119, 2.029, 22.717], [3.618, 4.836, 22.664], [1.856, 1.644, 16.525], [7.049, 4.09, 19.001], [0.412, 1.015, 18.738], [8.858, 4.883, 20.71], [2.299, 9.478, 16.795], [8.867, 7.604, 20.903], [8.867, 0.882, 22.289], [5.366, 10.131, 20.705], [2.175, 6.204, 13.255], [3.892, 6.833, 15.533], [5.121, 10.488, 18.69], [8.759, 4.665, 16.514], [1.868, 6.131, 22.291], [6.345, 6.527, 17.39], [0.41, 0.264, 15.171], [8.857, 10.132, 20.705], [6.745, 1.113, 18.781], [7.116, 4.839, 22.672], [5.367, 4.883, 20.71], [5.369, 0.881, 22.29], [2.035, 4.281, 17.083], [5.214, 4.801, 18.415], [3.541, 8.926, 19.092], [3.618, 2.027, 22.716], [0.119, 3.467, 21.191], [6.208, 3.385, 14.035], [1.75, 5.504, 18.606], [1.866, 4.878, 20.708], [8.425, 10.234, 16.932], [3.62, 8.717, 21.188], [1.869, 2.352, 20.899], [5.368, 7.604, 20.905], [1.865, 10.127, 20.704], [3.513, 7.916, 17.219], [9.012, 4.403, 18.468], [0.116, 10.086, 22.656], [0.119, 7.279, 22.716], [3.351, 0.98, 18.654], [4.247, 2.695, 14.038], [0.119, 8.716, 21.187], [9.727, 3.75, 12.821], [7.118, 3.472, 21.194], [8.673, 0.713, 18.696], [7.12, 7.28, 22.719], [3.619, 3.468, 21.19], [10.246, 6.046, 18.608], [5.776, 6.17, 15.501], [0.12, 2.027, 22.716], [8.867, 6.133, 22.294], [5.37, 2.354, 20.905], [5.072, 4.44, 16.32], [7.363, 8.367, 17.255], [5.369, 6.132, 22.295], [8.868, 2.356, 20.903], [0.117, 4.837, 22.662], [5.327, 9.183, 17.157], [1.966, 2.482, 18.244], [3.624, 3.642, 19.048], [1.868, 7.601, 20.901], [8.869, 2.425, 17.648], [7.118, 8.721, 21.191], [2.785, 4.773, 14.74], [8.681, 3.114, 16.126], [1.697, 2.588, 14.097], [7.147, 5.116, 14.508], [9.301, 6.197, 14.815], [0.092, 3.476, 14.049], [8.245, 9.878, 13.963], [6.994, 9.882, 10.276], [0.502, 4.873, 14.766], [2.021, 0.102, 15.742], [9.208, 7.556, 16.731], [10.446, 7.47, 17.903], [9.169, 7.608, 11.961], [0.381, 3.653, 19.079], [7.508, 2.292, 15.15], [0.852, 1.827, 15.351], [3.768, 6.254, 18.472], [6.845, 7.966, 15.147]]}, "structure_after_r2SCAN": {"cell_angstrom": [10.5, 10.5, 28.0], "elements": "O Si O O O O O O O O O O O Si Si Si O O Si Si O O O O Si Si O Si Si O Si O Si O O O O Si O Si Si O O O Si O O O O O Si O O O O O O O Si O Si O Si O O Si Si Si Si O O O Hf O O Hf Hf O O O O O O O O O O O O Hf O O O Hf O Hf O O O O O O Hf O Hf O O Hf Hf Hf O O Hf O O O Hf Hf O O O O Hf O Hf Hf O Hf O Hf O Hf O O Hf Hf O O O Hf O O O Hf Th Be O O Th Be O O O Be O Be Be O O Be O O", "tags": "011001110001000011001101111100011001001110000010100101100001111000110011111211222221112122211112112122211122112122221122112121221122211222111212111111111111111111", "positions_angstrom": [[9.02, 7.674, 6.162], [2.87, 1.566, 13.723], [0.987, 6.873, 10.756], [6.569, 7.898, 8.772], [5.704, 0.952, 7.814], [2.274, 8.668, 12.43], [4.714, 5.351, 13.089], [2.699, 1.884, 9.546], [7.184, 9.766, 6.224], [5.627, 4.313, 5.596], [6.888, 3.154, 7.481], [9.738, 2.495, 15.134], [9.786, 10.264, 6.122], [10.114, 6.482, 6.5], [3.222, 9.884, 6.442], [6.782, 3.162, 5.853], [7.941, 7.3, 12.958], [0.888, 2.819, 11.11], [4.653, 4.762, 6.862], [9.652, 3.538, 6.137], [5.72, 5.731, 10.488], [10.339, 7.518, 12.898], [3.261, 10.345, 7.994], [6.01, 2.592, 9.848], [4.434, 5.289, 11.42], [2.104, 6.183, 9.809], [1.808, 9.952, 10.285], [7.126, 8.582, 13.479], [9.175, 4.836, 8.759], [6.327, 1.685, 5.362], [5.993, 0.391, 6.29], [8.667, 8.057, 10.588], [2.788, 9.937, 11.571], [0.166, 2.249, 5.995], [3.303, 5.57, 6.437], [8.556, 2.235, 10.911], [5.41, 5.811, 7.828], [2.508, 6.942, 6.854], [4.283, 9.892, 10.919], [6.931, 2.321, 11.156], [7.792, 8.765, 9.475], [2.224, 7.022, 8.447], [3.272, 8.268, 6.362], [9.987, 6.098, 8.092], [8.67, 9.215, 6.653], [1.891, 0.118, 5.821], [5.936, 8.965, 12.499], [4.352, 3.371, 7.698], [6.241, 1.04, 11.939], [10.084, 5.055, 5.69], [0.534, 0.724, 6.524], [9.696, 4.5, 10.226], [1.067, 7.062, 6.143], [2.73, 0.913, 12.253], [6.642, 3.472, 12.242], [8.748, 9.251, 8.274], [8.274, 3.358, 5.281], [9.363, 3.619, 7.72], [5.638, 2.512, 8.287], [3.59, 3.83, 11.224], [5.827, 10.091, 11.324], [3.396, 6.374, 10.784], [9.812, 3.285, 11.268], [4.597, 10.316, 5.722], [0.81, 0.624, 8.154], [6.348, 6.304, 9.028], [2.288, 3.248, 10.338], [1.347, 7.311, 12.293], [2.168, 0.381, 9.044], [7.698, 5.417, 9.023], [3.0, 0.341, 14.707], [1.929, 4.592, 9.454], [8.765, 0.602, 15.045], [1.292, 7.121, 17.251], [6.896, 8.942, 18.878], [1.57, 0.905, 22.082], [1.376, 9.998, 18.405], [-0.164, 8.756, 18.781], [3.319, 7.304, 22.513], [3.319, 10.111, 22.454], [6.818, 10.113, 22.462], [6.821, 2.054, 22.512], [3.32, 4.861, 22.459], [1.542, 1.511, 16.459], [6.741, 4.133, 18.779], [0.096, 1.014, 18.627], [8.56, 4.908, 20.506], [1.995, 9.402, 16.598], [8.568, 7.629, 20.698], [8.569, 0.907, 22.084], [5.068, 10.156, 20.5], [2.027, 6.12, 13.124], [3.595, 6.805, 15.363], [4.843, 10.5, 18.484], [8.583, 4.607, 16.355], [1.57, 6.156, 22.086], [6.006, 6.535, 17.076], [0.194, 0.196, 14.961], [8.558, 10.156, 20.5], [6.47, 1.097, 18.596], [6.817, 4.864, 22.467], [5.068, 4.908, 20.505], [5.071, 0.906, 22.085], [1.782, 4.228, 16.921], [4.946, 4.825, 18.114], [3.241, 8.931, 18.894], [3.319, 2.052, 22.512], [-0.18, 3.492, 20.986], [6.022, 3.356, 14.061], [1.466, 5.502, 18.416], [1.567, 4.903, 20.503], [8.165, 10.212, 16.731], [3.321, 8.741, 20.983], [1.57, 2.377, 20.694], [5.07, 7.629, 20.7], [1.567, 10.152, 20.499], [3.264, 7.895, 17.027], [8.729, 4.405, 18.299], [-0.183, 10.111, 22.451], [-0.18, 7.304, 22.512], [3.075, 0.984, 18.51], [4.044, 2.7, 13.936], [-0.18, 8.741, 20.982], [9.602, 3.758, 12.779], [6.82, 3.497, 20.989], [8.409, 0.682, 18.512], [6.821, 7.305, 22.514], [3.32, 3.492, 20.986], [9.963, 6.05, 18.448], [5.495, 6.224, 15.069], [-0.179, 2.052, 22.511], [8.568, 6.158, 22.089], [5.072, 2.379, 20.7], [4.849, 4.435, 16.004], [7.041, 8.338, 17.05], [5.071, 6.157, 22.09], [8.57, 2.38, 20.698], [-0.182, 4.862, 22.457], [5.028, 9.189, 16.953], [1.687, 2.481, 18.112], [3.362, 3.658, 18.844], [1.57, 7.626, 20.696], [8.598, 2.419, 17.539], [6.819, 8.746, 20.986], [2.565, 4.712, 14.667], [8.49, 3.044, 16.031], [1.501, 2.523, 14.044], [7.011, 5.092, 14.436], [9.132, 6.15, 14.723], [-0.084, 3.441, 14.014], [8.062, 9.856, 13.738], [6.908, 9.96, 10.147], [0.329, 4.822, 14.704], [1.779, 0.026, 15.568], [8.909, 7.545, 16.593], [10.16, 7.469, 17.737], [9.1, 7.632, 11.932], [0.104, 3.666, 18.89], [7.304, 2.225, 15.083], [0.617, 1.739, 15.232], [3.486, 6.241, 18.271], [6.559, 8.009, 14.922]]}, "run_times": ["melt and quench of 2 cells with the learned potential PET-MAD, 64 runs (162 atoms): 2,350 to 7,315 s each on 4 vCPUs (AMD EPYC, Intel Xeon).", "r²SCAN relaxation, 128 runs (162 atoms): 141 to 1,270 s each on 16 vCPUs (AMD EPYC, Intel Xeon).", "HSE06 single point, 4 runs (162 atoms): 645 to 1,052 s each on 16 vCPUs (AMD EPYC, Intel Xeon)."]}